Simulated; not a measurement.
{"formula": "Sc3Zr", "space_group": "P-6m2", "property": "electric field gradients and quadrupole couplings", "method": {"name": "r²SCAN", "program": "dft", "known_error": "In our tests on 74 crystals, none a known magnet or with a U, 83 quadrupole couplings lay typically 10% from the measured ones, but small ones can be far off, and in four salts with nearly degenerate d orbitals Fe's Mössbauer splittings were mostly 1.6 to 3 times too large."}, "notes": ["The gradients are for atoms at rest. Vzz is the tensor's principal value of largest size. A coupling is the size of eQVzz/h, for the isotope's tabulated quadrupole moment Q (Stone, IAEA, INDC(NDS)-0833, 2021). A site's number counts its element's sites in the structure's order.", "The gradients are those of the magnetic state, whose order, uneven filling of the orbitals or slight distortion can give a site a gradient or an asymmetry that the structure's symmetry forbids. Where it makes a site's atoms differ, the largest is given. An NQR line leaves out the hyperfine field of that order, which would split it.", "The remaining notes are on the crystal's structure and ground state.", "r²SCAN can give a metal moments that are too large, or that the real one lacks, and can choose the wrong order."], "caution": "Some of these results are doubtful; see the notes after them.", "values": {"sites": {"Sc1": {"Vzz_1e21_V_per_m2": -0.32, "asymmetry": 0.0, "Vzz_axis": "along c", "isotope": "45Sc", "quadrupole_coupling_size_MHz": 1.69, "highest_NQR_line_MHz": 0.362}, "Sc2": {"Vzz_1e21_V_per_m2": 0.26, "asymmetry": 0.0, "Vzz_axis": "along c", "isotope": "45Sc", "quadrupole_coupling_size_MHz": 1.4, "highest_NQR_line_MHz": 0.299}, "Zr": {"Vzz_1e21_V_per_m2": 7.58, "asymmetry": 0.0, "isotope": "91Zr", "quadrupole_coupling_size_MHz": 32.3, "highest_NQR_line_MHz": 9.68}}}, "structure": {"cell": {"a": 3.284, "c": 10.508}, "sites": [["Sc", "1a", 0, 0, 0], ["Sc", "2h", "1/3", "2/3", 0.2567], ["Zr", "1b", 0, 0, 0.5]], "relaxed_in": "r²SCAN", "starting_structure": "a calculated one from the Alexandria database"}, "ground_state": {"method": "r²SCAN", "program": "dft", "energy_above_hull_meV_per_atom": 11, "magnetic_order": "ferromagnetic", "kind_of_order_is_decided_in_this_method": false}, "notes_on_the_results": {"notes": ["At Zr, a coarser mesh of k-points may change the gradient by up to a quarter, or by 0.04 × 10²¹ V/m² where it is small.", "The remaining notes are on the crystal's structure and ground state.", "The magnetic order is undecided, since the lowest states are too close to rank with confidence."]}, "run_times": {"this_property": ["r²SCAN single point with electric field gradients, 2 runs (4 atoms, spin-polarised): 54 s (5,000 k-points) and 1.8 min (12,716 k-points) on 16 vCPUs (Intel Xeon)."]}}